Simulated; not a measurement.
{"formula": "RbLaTiSe4", "space_group": "P2_1/m", "property": "relaxed structure and formation energy", "method": {"name": "r²SCAN+rVV10", "program": "dft"}, "notes": ["A learned potential took the relaxation's first steps, and DFT finished it. No distortion of lower symmetry was looked for, except any that an order of spins or orbitals brings, so the crystal may be unstable against one.", "The hull is built from a list of measured and predicted phases of these elements, in the same method. Most of those were relaxed by a learned potential and then loosely by DFT, which in a few left the potential's cell as it was.", "In our tests the cohesive energies of 22 transition metals missed by 0.4 eV per atom on average, and a compound carries its elements' errors in proportion.", "A label such as Se1 counts that element's sites, in the structure's order.", "Our list of phases has no other structure of this formula, so none was compared.", "The gap in r²SCAN+rVV10 is typically 20 to 30% too narrow, by our tests."], "structure": {"cell": {"a": 7.034, "b": 6.963, "c": 9.319, "beta": 108.56}, "sites": [["Rb", "2e", 0.2294, 0.25, 0.4358], ["La", "2e", 0.2722, 0.25, 0.9497], ["Ti", "2e", 0.7144, 0.25, 0.8165], ["Se", "2e", 0.9149, 0.25, 0.0726], ["Se", "2e", 0.9182, 0.25, 0.6587], ["Se", "4f", 0.4839, 0.5096, 0.778]], "relaxed_in": "r²SCAN+rVV10", "before_relaxation": {"source": "a calculated one from the Alexandria database", "space_group": "P2_1/m", "cell": {"a": 7.116, "b": 7.058, "c": 9.559, "beta": 107.95}, "sites": [["Rb", "2e", 0.2275, 0.25, 0.4359], ["La", "2e", 0.2746, 0.25, 0.9511], ["Ti", "2e", 0.7202, 0.25, 0.8235], ["Se", "2e", 0.9195, 0.25, 0.0723], ["Se", "2e", 0.9255, 0.25, 0.669], ["Se", "4f", 0.4901, 0.5083, 0.7858]]}}, "values": {"formation_energy_eV_per_atom": -1.74, "energy_above_hull_meV_per_atom": 12, "cohesive_energy_eV_per_atom": 4.71, "band_gap_eV": 2.01, "gap_is_direct": false, "least_direct_gap_eV": 2.05, "density_g_per_cm3": 4.51, "volume_Å3_per_atom": 30.91, "magnetic_order": "none", "dimensions_of_bonding": 3, "is_polar": false, "nearest_neighbours_Å": {"Ti–Se": 2.35, "La–Se": 3.04, "Rb–Se": 3.4}, "neighbours": {"Rb": "8 Se at 3.40 to 3.66 Å", "La": "8 Se (6 at 3.04 to 3.09 and 2 at 3.70 Å) and 2 Ti at 3.70 and 3.72 Å [1 more Se at 4.30 Å]", "Ti": "4 Se (1 at 2.35, 1 at 2.36 and 2 at 2.38 Å) and 2 La at 3.70 and 3.72 Å [TiSe₄ tetrahedron, angles 99 to 115°]", "Se1": "1 Ti at 2.35 Å, 3 La (1 at 3.08 and 2 at 3.70 Å) and 1 Rb at 3.40 Å", "Se2": "1 Ti at 2.36 Å, 1 La at 3.04 Å and 3 Rb (1 at 3.46 and 2 at 3.66 Å)", "Se3": "1 Ti at 2.38 Å, 2 La at 3.07 and 3.09 Å and 2 Rb at 3.61 and 3.66 Å"}, "lowest_mixture_of_other_formulas": [{"formula": "RbLaSe2", "space_group": "R-3m", "share_of_atoms": 0.571, "formation_energy_eV_per_atom": -2.088, "structure_is_from": "the Materials Project"}, {"formula": "TiSe2", "space_group": "P-3m1", "share_of_atoms": 0.429, "formation_energy_eV_per_atom": -1.304, "structure_is_from": "the Materials Project"}], "energy_above_that_mixture_meV_per_atom": 12}, "notes_on_the_results": {"notes": ["Through its 8 Se, La shares edges with 4 La and 4 Ti, and corners with 2 La. Through its 4 Se, Ti shares edges with 4 La. That count leaves out Rb.", "The formation energy is relative to bcc Rb, double hcp La, ω-Ti (lower in r²SCAN+rVV10 than its usual form) and trigonal Se.", "The relaxed crystal is itself among the listed phases, one from Alexandria.", "No moments survive from a start with parallel spins.", "The band gap is indirect, from a point near k = (0.35, 0, 0.31) to a point near k = (0.3, 0, −0.01). At their nearest, the two edges' k-points lie 0.25 Å⁻¹ apart. The least direct gap lies at a point near k = (0.31, 0, 0.08). Here k is in the reciprocal axes of the conventional cell."], "on_the_method": {"known_error": "On compounds with a large volume per atom in our tests, it missed measured formation enthalpies by 0.06 eV per atom and volumes by 1.7% on average. Its competing phases and elements may have used any of our builds. Put on one zero, their energies agreed within 0.13 meV per atom in nine of ten, but about one magnetic run in fifty ended in another state."}}, "run_times": {"relaxation_and_ground_state": ["The learned potential PET-MAD, first guess at the structure, which DFT may not use (14 atoms): 9 s on 4 vCPUs (Intel Xeon).", "r²SCAN+rVV10 single point (14 atoms, 24 k-points, spin-polarised): 20 s on 4 vCPUs (Intel Xeon).", "r²SCAN+rVV10 single point (14 atoms, 96 k-points): 18 s on 16 vCPUs (Intel Xeon).", "r²SCAN+rVV10 relaxation (14 atoms, 24 k-points, 7 steps): 23 s on 16 vCPUs (Intel Xeon).", "r²SCAN+rVV10 single point with band energies, 3 runs (14 atoms, 24 k-points): from 9 s (bands at 20 k-points) to 21 s (bands at 76 k-points) on 16 vCPUs (Intel Xeon), summing to 45 s.", "Together these used 25 vCPU-minutes."]}}